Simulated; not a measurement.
{"formula": "NbFeNiGa", "space_group": "I-4m2", "property": "magnetocrystalline anisotropy and orbital moments", "method": {"name": "r²SCAN with spin–orbit coupling, in the projected form, by second variation, summed by tetrahedra", "program": "dft", "known_error": "On 20 ferromagnetic metals in our tests, given their measured structures and orders, it had the measured easy direction for 16 and the anisotropy constant within a factor of two for 10, but another order can reverse its sign. r²SCAN has no unique form for spins that can tilt. On 60 random magnets with small cells, in the DFT code but with smearing, older PAW data and coarser k-meshes, the spin–orbit part in its multicollinear form, which we trust less, differed from the projected form's by a median of 21%, and had the other sign for 6. In the projected form, second variation came within 10% of self-consistent runs for 56 of the 58 of those that had both."}, "notes": ["The anisotropy is for 0 K, and includes the dipolar energy. We haven't tested the orbital moments against measurements.", "The remaining notes are on the crystal's structure and ground state.", "r²SCAN puts the magnetic metals Cr, Fe and Co too low in energy beside many of their compounds, so one that has been made can seem unstable, most of all where that element is among its competing phases.", "r²SCAN can give a metal moments that are too large, or that the real one lacks, and can choose the wrong order."], "caution": "The crystal's structure or ground state is in some doubt; see the notes after the results.", "values": {"anisotropy_constant_MJ_per_m3": -0.32, "anisotropy_energy_meV_per_magnetic_atom": -0.11, "easy_plane_at_right_angles_to": "c", "direction_is_clear_of_the_k_point_error": true, "orbital_moments_μB": {"spins along c": {"Fe": 0.031, "Ni": 0.016}, "spins along a": {"Fe": 0.033, "Ni": 0.005}}}, "structure": {"cell": {"a": 4.211, "c": 5.999}, "sites": [["Nb", "2a", 0, 0, 0], ["Fe", "2c", 0, 0.5, 0.25], ["Ni", "2d", 0, 0.5, 0.75], ["Ga", "2b", 0, 0, 0.5]], "relaxed_in": "r²SCAN", "starting_structure": "a calculated one from the Alexandria database"}, "ground_state": {"method": "r²SCAN", "program": "dft", "energy_above_hull_meV_per_atom": 85, "magnetic_order": "antiferromagnetic"}, "notes_on_the_results": {"notes": ["In the calculated order, spins are parallel out to 4.21 Å, and opposed in all of the Fe–Fe pairs at 4.23 Å and in none at 5.96 Å. The real crystal's pattern can be another.", "Spin–orbit coupling is added to the collinear state by second variation. In r²SCAN the spin moments within atomic spheres are Fe ±2.01, Ni ±0.12 μB.", "The spins lie in the plane at right angles to c. Along c they cost 0.108 meV per magnetic atom more, so K = −0.325 MJ/m³, to within about 0.010 from the k-points and how they are summed.", "In meV per magnetic atom, the energy along a less that along c is made of −0.089 from spin–orbit coupling in second variation with smearing, −0.004 from removing the smearing and −0.015 from the dipolar fields between the atoms (without a sample's shape). Half the change in each element's spin–orbit energy is Nb +0.020, Fe −0.087, Ni −0.028, Ga +0.007. That splits what two elements cause together equally between them, and would add up to the first part if second order were exact.", "Orbital moments are means over a site's atoms, projected on orthogonalised (Löwdin) atomic orbitals, in second variation, and positive where parallel to the atom's spin.", "The dipolar part is summed over the spin density of the run without spin–orbit coupling. It leaves out each atom's field on itself, taking an atom to be all the points that lie nearest to it.", "In its projected form, r²SCAN sees the spin density only along the direction that is being tested, so a tilt of the spins away from that direction has no exchange field.", "The finest k-mesh has 4,536 points. The directions' energies are summed on it by tetrahedra, which have no smearing but converge more slowly with the k-mesh. The density, the spin and orbital moments and the elements' shares have a Gaussian smearing of 0.1 eV. The PAW data and the cutoff, of 561 eV, are the defaults of the DFT code.", "The remaining notes are on the crystal's structure and ground state.", "The crystal's relaxation moved far from the starting structure.", "The crystal's structure is within 0.1 Å of space group F-43m."]}, "run_times": {"this_property": ["r²SCAN single point (8 atoms, 567 k-points, spin-polarised): 63 s on 4 vCPUs (Intel Xeon).", "NumPy and SciPy, dipolar sum over the spin density: 6 s on 4 vCPUs (Intel Xeon).", "r²SCAN single point with force-theorem magnetic anisotropy, continued from the converged state (8 atoms, 567 k-points, 4,536-point k-mesh for the non-self-consistent bands, spin-polarised): 12 min on 4 vCPUs (Intel Xeon).", "Together these used 51 vCPU-minutes."]}}